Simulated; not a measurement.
{"formula": "C30H46", "space_group": "P-1", "property": "band gap", "method": {"name": "HSE06, without phonons or spin–orbit coupling, but for the values that name the coupling", "program": "dft", "known_error": "In our tests on crystals of molecules or rare-gas atoms, HSE06's gap was 2 to 4.6 eV narrower than our G₀W₀'s and 3.8 narrower than one measured band gap, though 0.3 above one edge of absorption."}, "notes": ["HSE06's band edges were sought on its k-mesh, at points where the ground state's bands lie at or near their edges, and where its own levels pointed to a narrower gap. So a place that symmetry doesn't fix is usually taken from those bands, and is only rough.", "Coordinates of k are in the reciprocal axes of the conventional cell."], "structure": {"cell": {"a": 5.928, "b": 9.823, "c": 10.393, "alpha": 90.46, "beta": 95.21, "gamma": 105.98}, "sites": [["C", "2i", 0.0335, 0.4539, 0.3758], ["C", "2i", 0.0568, 0.3953, 0.2441], ["C", "2i", 0.0543, 0.8297, 0.9633], ["C", "2i", 0.1269, 0.6306, 0.5473], ["C", "2i", 0.1572, 0.2667, 0.2542], ["C", "2i", 0.1546, 0.7025, 0.9741], ["C", "2i", 0.1652, 0.5891, 0.4245], ["C", "2i", 0.1806, 0.2085, 0.1209], ["C", "2i", 0.1789, 0.644, 0.8413], ["C", "2i", 0.2, 0.114, 0.7], ["C", "2i", 0.2593, 0.2703, 0.7408], ["C", "2i", 0.3444, 0.6865, 0.3475], ["C", "2i", 0.4107, 0.8432, 0.3905], ["C", "2i", 0.4236, 0.0661, 0.6993], ["C", "2i", 0.4302, 0.3619, 0.6541], ["H", "2i", 0.0322, 0.8675, 0.0593], ["H", "2i", 0.0402, 0.184, 0.3067], ["H", "2i", 0.037, 0.6196, 0.0262], ["H", "2i", 0.0779, 0.0491, 0.7629], ["H", "2i", 0.0993, 0.305, 0.7388], ["H", "2i", 0.1091, 0.0986, 0.6018], ["H", "2i", 0.1804, 0.4765, 0.1938], ["H", "2i", 0.1806, 0.917, 0.9207], ["H", "2i", 0.2266, 0.7349, 0.5856], ["H", "2i", 0.2511, 0.1166, 0.1303], ["H", "2i", 0.2469, 0.5511, 0.8505], ["H", "2i", 0.2523, 0.879, 0.3946], ["H", "2i", 0.2662, 0.6807, 0.2469], ["H", "2i", 0.3097, 0.2894, 0.073], ["H", "2i", 0.3094, 0.7241, 0.7937], ["H", "2i", 0.3283, 0.2965, 0.3122], ["H", "2i", 0.3261, 0.7315, 0.0315], ["H", "2i", 0.3393, 0.2845, 0.8414], ["H", "2i", 0.3453, 0.355, 0.5551], ["H", "2i", 0.3808, 0.9541, 0.6692], ["H", "2i", 0.4734, 0.4733, 0.6851], ["H", "2i", 0.5018, 0.8573, 0.4885], ["H", "2i", 0.4874, 0.9245, 0.2022]], "relaxed_in": "r²SCAN+rVV10", "starting_structure": "a measured one from the Crystallography Open Database"}, "values": {"band_gap_eV": 5.27, "gap_type": "indirect", "valence_top_at": "zone-boundary point k = (0.5, 0, −0.5)", "conduction_bottom_at": "zone-boundary point k = (0, 0.5, −0.5)", "least_direct_gap_eV": 5.36, "least_direct_gap_at": "near k = (−0.28, 0.51, 0.49)", "band_gap_with_spin_orbit_eV": 5.27}, "ground_state": {"method": "r²SCAN+rVV10", "program": "dft", "energy_above_hull_meV_per_atom": 60, "band_gap_eV": 4.47, "magnetic_order": "none"}, "notes_on_the_results": {"notes": ["Spin–orbit coupling doesn't change the gap in r²SCAN on this structure, and so is taken not to change HSE06's."]}, "run_times": {"this_property": ["HSE06 single point with band energies (76 atoms, 12 k-points, bands at 6 k-points): 23 s on 32 vCPUs (Intel Xeon).", "r²SCAN single point, 2 runs (76 atoms): 9 s (20 k-points) and 19 s (84 k-points) on 16 vCPUs (AMD EPYC).", "r²SCAN single point with band energies, 3 runs (76 atoms, 20 k-points): from 16 s (bands at 45 k-points) to 37 s (bands at 111 k-points) on 16 vCPUs (AMD EPYC), summing to 79 s.", "r²SCAN+SOC single point with band energies (76 atoms, 20 k-points, with a search for the band edges over many further k-points): 27 s on 16 vCPUs (AMD EPYC).", "Together these used 48 vCPU-minutes.", "Of these, the runs added for a study of the band edges with spin–orbit coupling (methods run: r²SCAN, r²SCAN+SOC) used 36 vCPU-minutes.", "A calculation may also rest on runs that weren't added for it."]}}